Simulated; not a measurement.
{"formula": "AgPb(SeO3)2", "space_group": "C2/c", "property": "Bader charges", "method": {"name": "r²SCAN, with Bader's analysis of the density", "program": "our DFT code", "known_error": "In our tests on over 100 crystals, our DFT code's and VASP's mean charges of an element differed by 0.01 e in the median, and by about 0.3 e at most, in perchlorates, where our DFT code's match a calculation with all the electrons."}, "notes": ["Sites are numbered by element in the order of the structure's list, and are given only where an element's atoms differ by 0.05 e or more.", "A Bader charge is not an oxidation state: in a salt it's usually smaller, and in an alloy it also counts how the atoms share the space.", "Our own script averages the atoms' charges, and gives any maximum of the density on a bond between two like atoms of a non-metal or metalloid to those atoms.", "The values leave out spin–orbit coupling.", "The remaining notes are on the crystal's structure and ground state.", "r²SCAN can choose the wrong magnetic order, or give one to a crystal that really has none."], "caution": "The crystal's structure or ground state is in some doubt; see the notes after the results.", "structure": {"cell": {"a": 8.48, "b": 11.212, "c": 7.493, "beta": 113.18}, "sites": [["Ag", "4e", 0, 0.0902, 0.25], ["Pb", "4e", 0, 0.7214, 0.25], ["Se", "8f", 0.2077, 0.4213, 0.2956], ["O", "8f", 0.0849, 0.1191, 0.5562], ["O", "8f", 0.1911, 0.3335, 0.1078], ["O", "8f", 0.2364, 0.4377, 0.724]], "relaxed_in": "r²SCAN", "starting_structure": "a calculated one from the Alexandria database"}, "values": {"mean_charges_e": {"Ag": 1.03, "Pb": 1.55, "Se": 2.02, "O": -1.1}, "charges_of_unlike_sites_e": {"O1": -1.08, "O2": -1.15, "O3": -1.08}, "mean_basin_volumes_Å3": {"Ag": 18.2, "Pb": 21.4, "Se": 16.2, "O": 15.3}}, "ground_state": {"method": "r²SCAN", "program": "our DFT code", "energy_above_hull_meV_per_atom": 58, "magnetic_order": "antiferromagnetic"}, "notes_on_the_results": {"notes": ["The remaining notes are on the crystal's structure and ground state.", "The ground state's band edges weren't searched for again with spin–orbit coupling, so its gap with that may be too wide.", "Without a U, the gap in r²SCAN of a compound with moments on an open d shell can be several times too narrow."]}, "run_times": {"this_property": ["Our DFT code, r²SCAN single point with Bader charges (40 atoms, 72 k-points, spin-polarised): 76 s on 16 vCPUs (Intel Xeon)."]}}